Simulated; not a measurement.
{"material": "amorphous Hf₀.₈Er₀.₂O₁.₉ on GaN", "family": "amorphous insulators on GaN and silicon carbide", "design": {"channel": "GaN", "host": "Hf", "guest": "Er", "share": 0.2, "nitrogen": 0}, "what": "one cell of amorphous Hf₀.₈Er₀.₂O₁.₉", "formula": "Er6Hf24O57", "method": "Quenched from the melt with the learned potential PET-MAD, which also gave the vibrations, and relaxed with its cell in r²SCAN (our DFT code). The gap with vibrations is from one snapshot, so its difference from the gap at rest is noisy. A gap is at Γ. It passes over one filled level for every 20 anions, and up to as many empty ones that are spread over fewer than ten atoms. The optical permittivity is from r²SCAN in VASP.", "check_against_measurements": {"summary": "Barriers for holes were compared with 18 photoemission values from three groups, mostly of simple oxides on GaN. A change of insulator within one group's values was 0.63 eV off, against 1.03 eV for predicting no change, but among the metal oxides alone it was hardly better than predicting no change. Barriers for electrons failed the same check (1.6 eV off, no better than no change), and oxynitrides, the interface's own dipole and the other properties are unchecked.", "properties": {"barrier for holes": {"bar": "missed, with an error in a change of 0.63 eV, where 0.5 was allowed and predicting no change gives 1.03", "least_change_taken_as_resolved": "0.65 eV"}}, "failed": {"barrier for electrons": "an error in a change of 1.63 eV, against a bar of 0.50 and 1.60 for predicting no change"}}, "known_limit": "Against 12 measured cases on GaN and SiC, ten of this method's conduction edges were within about 0.8 eV, as often high as low. MgO's was about 3 eV too low, and that of an oxide of Al and Ti 1.5 eV too high. So a change in the barrier for electrons between insulators was no better than predicting none. Where our DFT code holds a lanthanide's 4f shell in the core, it uses pslibrary's PAW files with an added f projector. That projector was set by agreement with VASP, so a repeat in VASP isn't wholly independent.", "caveats": ["The learned potential treated Er as Y. DFT has Er with its 4f shell in the core, so the edges leave out any 4f levels.", "By our own rule, a cell is partly crystallised if its cations' strongest Bragg peak is over half a perfect crystal's. Glassy ones have 0.15 to 0.4 of it, and some lie between.", "The hybrid's gaps of these glasses can miss those of real films by about 2 eV either way. Silica's is 9.9 eV against a measured 8.9 (Afanas'ev and Stesmans, 2000), and MgO's barriers on GaN are 2.3 eV for holes and 0.1 for electrons, against a measured 1.2 and 2.8 (Supardan and colleagues, 2019)."], "quench_ps": 13.8, "partly_crystallised": false, "density_g_cm3": 8.929, "optical_permittivity_zz": 4.015, "gap_ev": {"r2scan": 4.927, "hse06": 5.962, "dielectric_dependent_pbe0": 6.701, "dielectric_dependent_pbe0_with_vibrations": 6.483}, "cations": {"Er": {"anions_around": 6.167, "median_bond_angstrom": 2.248}, "Hf": {"anions_around": 6.25, "median_bond_angstrom": 2.095}}, "largest_force_left_ev_angstrom": 0.036, "structure_from_learned_potential": {"lattice_angstrom": [[10.582, 0.0, 0.0], [0.0, 10.582, 0.0], [0.0, 0.0, 10.582]], "sites_fractional": [["O", 0.2627, 0.7707, 0.9842], ["O", 0.9054, 0.1173, 0.8925], ["Hf", 0.3691, 0.7282, 0.6125], ["O", 0.1535, 0.2054, 0.7298], ["Hf", 0.9631, 0.0679, 0.0689], ["O", 0.223, 0.814, 0.5176], ["Hf", 0.27, 0.9449, 0.0561], ["O", 0.1909, 0.6116, 0.3197], ["O", 0.6749, 0.777, 0.1758], ["Hf", 0.251, 0.4291, 0.331], ["O", 0.0102, 0.9691, 0.7], ["O", 0.0052, 0.4092, 0.6796], ["Hf", 0.3073, 0.9986, 0.395], ["O", 0.9906, 0.6853, 0.4834], ["Er", 0.3268, 0.6736, 0.1689], ["O", 0.7716, 0.6245, 0.0133], ["O", 0.7385, 0.6855, 0.4097], ["O", 0.9642, 0.7355, 0.2335], ["O", 0.7096, 0.8753, 0.9464], ["O", 0.3097, 0.4058, 0.8232], ["O", 0.5809, 0.8291, 0.6967], ["O", 0.352, 0.8882, 0.7286], ["O", 0.5982, 0.9871, 0.2848], ["O", 0.4067, 0.2291, 0.0269], ["O", 0.3597, 0.4944, 0.4955], ["Er", 0.504, 0.7958, 0.8855], ["Hf", 0.9698, 0.2859, 0.8274], ["Hf", 0.8558, 0.7787, 0.079], ["Hf", 0.8871, 0.5826, 0.3477], ["O", 0.0719, 0.5545, 0.9007], ["O", 0.7133, 0.9068, 0.491], ["O", 0.6222, 0.3917, 0.065], ["Er", 0.9907, 0.623, 0.7062], ["O", 0.8903, 0.3585, 0.9849], ["O", 0.4501, 0.8842, 0.4711], ["O", 0.4615, 0.937, 0.0432], ["Hf", 0.8168, 0.372, 0.5756], ["Hf", 0.7039, 0.0955, 0.4185], ["Hf", 0.1045, 0.7898, 0.375], ["O", 0.434, 0.4, 0.2744], ["Hf", 0.6444, 0.9713, 0.1004], ["Er", 0.0314, 0.2054, 0.3676], ["O", 0.2306, 0.0358, 0.8927], ["O", 0.132, 0.3377, 0.2214], ["O", 0.1297, 0.0415, 0.1338], ["O", 0.3123, 0.0717, 0.5683], ["O", 0.8341, 0.963, 0.1588], ["O", 0.7898, 0.2983, 0.751], ["Er", 0.2181, 0.4008, 0.635], ["O", 0.5007, 0.6502, 0.2803], ["O", 0.1111, 0.9966, 0.3921], ["Hf", 0.0659, 0.4346, 0.0648], ["O", 0.1152, 0.276, 0.965], ["O", 0.6406, 0.3893, 0.5199], ["Hf", 0.2902, 0.2267, 0.8859], ["O", 0.6803, 0.0501, 0.7561], ["O", 0.376, 0.1271, 0.2763], ["O", 0.2693, 0.858, 0.2453], ["O", 0.9107, 0.2013, 0.1958], ["O", 0.6539, 0.1502, 0.0514], ["O", 0.565, 0.1333, 0.5234], ["O", 0.1861, 0.3088, 0.4576], ["O", 0.4173, 0.6459, 0.7774], ["Hf", 0.2675, 0.5852, 0.8848], ["O", 0.848, 0.7768, 0.7306], ["Hf", 0.5965, 0.8079, 0.359], ["O", 0.5396, 0.6642, 0.5279], ["Hf", 0.498, 0.2406, 0.1878], ["O", 0.706, 0.4925, 0.2741], ["Hf", 0.7861, 0.3452, 0.1588], ["O", 0.8016, 0.5603, 0.6258], ["O", 0.8548, 0.1859, 0.4898], ["O", 0.9254, 0.4863, 0.1825], ["O", 0.2024, 0.6135, 0.6896], ["Hf", 0.7186, 0.7336, 0.5998], ["Hf", 0.5053, 0.0134, 0.6522], ["Hf", 0.1883, 0.013, 0.7037], ["Hf", 0.847, 0.9514, 0.8036], ["O", 0.4464, 0.1534, 0.7781], ["Er", 0.628, 0.2236, 0.8603], ["O", 0.9284, 0.4157, 0.4236], ["O", 0.2435, 0.5136, 0.0706], ["O", 0.4721, 0.6334, 0.0177], ["O", 0.6685, 0.2358, 0.2831], ["Hf", 0.539, 0.5023, 0.4191], ["O", 0.9595, 0.8874, 0.9617], ["Hf", 0.6226, 0.5828, 0.115]]}, "structure_after_r2scan": {"lattice_angstrom": [[9.535, 0.119, 0.199], [0.119, 11.042, -0.191], [0.199, -0.191, 10.958]], "sites_fractional": [["O", 0.2062, 0.7341, 0.0065], ["O", 0.8937, 0.1014, 0.8676], ["Hf", 0.3325, 0.6884, 0.6285], ["O", 0.1667, 0.1917, 0.7556], ["Hf", 0.9499, 0.103, 0.0555], ["O", 0.2488, 0.7886, 0.4888], ["Hf", 0.2114, 0.9134, 0.0498], ["O", 0.1369, 0.6193, 0.3159], ["O", 0.6684, 0.7977, 0.1474], ["Hf", 0.1872, 0.4575, 0.4073], ["O", 0.0301, 0.9501, 0.6854], ["O", 0.0393, 0.3995, 0.6909], ["Hf", 0.3384, 0.9735, 0.3867], ["O", 0.9441, 0.7284, 0.4889], ["Er", 0.3054, 0.6719, 0.1794], ["O", 0.812, 0.6506, 0.9929], ["O", 0.7255, 0.6813, 0.4043], ["O", 0.942, 0.7596, 0.2281], ["O", 0.7081, 0.8949, 0.9291], ["O", 0.32, 0.3865, 0.8486], ["O", 0.654, 0.8528, 0.6809], ["O", 0.3673, 0.8669, 0.7213], ["O", 0.5184, 0.9757, 0.2565], ["O", 0.3352, 0.2842, 0.0744], ["O", 0.2924, 0.517, 0.553], ["Er", 0.5199, 0.7991, 0.8541], ["Hf", 0.9866, 0.2859, 0.8339], ["Hf", 0.862, 0.813, 0.0668], ["Hf", 0.909, 0.5927, 0.3157], ["O", 0.0262, 0.4455, 0.928], ["O", 0.7837, 0.9571, 0.3779], ["O", 0.6252, 0.4288, 0.0563], ["Er", 0.9603, 0.5831, 0.8004], ["O", 0.8329, 0.269, 0.9995], ["O", 0.5081, 0.8905, 0.4693], ["O", 0.4256, 0.8921, 0.0185], ["Hf", 0.8503, 0.3773, 0.5714], ["Hf", 0.737, 0.1338, 0.3682], ["Hf", 0.0816, 0.8151, 0.3877], ["O", 0.4033, 0.4385, 0.3325], ["Hf", 0.5862, 0.9848, 0.0797], ["Er", 0.0832, 0.1732, 0.3455], ["O", 0.2494, 0.0257, 0.9032], ["O", 0.1763, 0.3386, 0.258], ["O", 0.1162, 0.0547, 0.1516], ["O", 0.3243, 0.0487, 0.565], ["O", 0.7915, 0.0035, 0.1259], ["O", 0.8019, 0.3124, 0.7422], ["Er", 0.2612, 0.3408, 0.6561], ["O", 0.5052, 0.6623, 0.2639], ["O", 0.1153, 0.9907, 0.4095], ["Hf", 0.1243, 0.3866, 0.084], ["O", 0.1053, 0.2278, 0.9837], ["O", 0.6761, 0.4137, 0.4824], ["Hf", 0.3272, 0.1983, 0.9108], ["O", 0.7138, 0.0653, 0.7064], ["O", 0.3224, 0.1396, 0.3182], ["O", 0.2485, 0.8561, 0.2408], ["O", 0.8963, 0.2043, 0.2242], ["O", 0.5253, 0.1311, 0.9939], ["O", 0.5864, 0.1306, 0.4916], ["O", 0.176, 0.2973, 0.4855], ["O", 0.4459, 0.6342, 0.7767], ["Hf", 0.3033, 0.5722, 0.8991], ["O", 0.8779, 0.7559, 0.7471], ["Hf", 0.6426, 0.8385, 0.3322], ["O", 0.5317, 0.6511, 0.5529], ["Hf", 0.4042, 0.2777, 0.2376], ["O", 0.7184, 0.5155, 0.2568], ["Hf", 0.7687, 0.3497, 0.1586], ["O", 0.8068, 0.5474, 0.659], ["O", 0.8803, 0.2147, 0.4684], ["O", 0.9505, 0.4582, 0.1771], ["O", 0.1791, 0.6305, 0.7629], ["Hf", 0.7614, 0.7064, 0.5963], ["Hf", 0.5366, 0.0164, 0.6194], ["Hf", 0.212, 0.0065, 0.7167], ["Hf", 0.8427, 0.9388, 0.7749], ["O", 0.458, 0.156, 0.7576], ["Er", 0.6737, 0.1982, 0.8487], ["O", 0.9697, 0.4727, 0.4401], ["O", 0.2576, 0.5139, 0.0737], ["O", 0.4713, 0.6482, 0.0039], ["O", 0.6178, 0.2441, 0.249], ["Hf", 0.5628, 0.5406, 0.4053], ["O", 0.0039, 0.9168, 0.982], ["Hf", 0.6336, 0.6043, 0.097]]}, "run_times": ["r²SCAN and HSE06 on the channel's crystal in our DFT code (4 atoms): 11 s on 16 vCPUs (Intel Xeon).", "melt, quench and vibrations of the glass with PET-MAD, 6 runs (87 atoms): 873 to 2,507 s each on 4 vCPUs (AMD EPYC, Intel Xeon).", "r²SCAN relaxation of the glass in our DFT code, 6 runs (87 atoms): 126 to 917 s each on 16 vCPUs (AMD EPYC, Intel Xeon).", "levels of the glass in our DFT code, once with HSE06 and twice with dielectric-dependent PBE0, 6 runs (87 atoms): 383 to 683 s each on 16 vCPUs (Intel Xeon).", "melt and quench of the insulator on the channel with PET-MAD, 10 runs (293 atoms): 620 to 1,708 s each on 16 vCPUs (AMD EPYC, Intel Xeon).", "r²SCAN relaxation of the stack in our DFT code, 10 runs (383 atoms): 606 to 1,293 s each on 16 vCPUs (Intel Xeon)."]}